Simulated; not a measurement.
{"material": "amorphous SiO₂/largely crystalline HfO₂ with an oxide layer of 75% Dy and 25% Ca", "family": "dipole layers between amorphous silica and largely crystalline hafnia", "design": {"dopant": "Ca", "codopant": "Dy", "share": 75}, "added_cations_1e14_per_cm2": {"Ca": 1.81, "Dy": 5.44}, "method": "Learned potentials made this structure. NEP89 quenched the two films, and PET-MAD relaxed them, and then, with every mass set to 25 u, melted the middle of the stack at 5000 K, held it at 3200 K for 4.5 ps, cooled it to 1400 K in 9 ps and then to 100 K, and relaxed it. r²SCAN in our DFT code at 500 eV (PAW, Γ point, dipole correction) then relaxed it for up to 12 steps, towards 0.12 eV/Å. Atoms tagged 0 stayed where the potentials put them, and those tagged 2 moved as one body. The undoped stacks' and crystalline oxides' values were calculated beforehand in our DFT code, with the same PAW files. A threshold shift is the vacuum step of a blank, which is the same stack with a layer of HfO₂, less this stack's. The learned potential is poor for open 4f shells, so it melted Y in place of Dy, and only the DFT relaxation tells the two apart. There Dy is trivalent, with its 4f electrons held in the core, so their levels are left out of the gap.", "check_against_measurements": "This method missed its check: for six elements, differences between mean shifts were 0.32 V off, where 0.25 was allowed and predicting no change gives 0.44. That supports a large change's direction, and not its size. The other quantities are unchecked. No measured shift was compared for Ca. Measured with Dy alone, in other stacks: about −0.25 V from a 1 nm cap, of which an unknown share reached the interface (Van Elshocht et al., Journal of Vacuum Science and Technology B 27, 209, 2009).", "limits": "There is no silicon channel, gate metal or fixed charge, and the layer was put at the interface by hand. The potentials have no explicit long-range electrostatics. PET-MAD's energies favour large dipoles more than r²SCAN's do, so it probably exaggerates differences between layers. The slab's free faces can set its gap. The melt's height is fixed by an assumed volume for each oxide, which the added thickness mostly repeats.", "note": "This is one small glass. Its step scatters from glass to glass by 0.6 to 1.2 V, depending on the layer, so only the mean of many is a prediction. A state's shares are as our DFT code divides it among the atoms, and another division would give other shares.", "caution": "Some of these results are doubtful; see the notes after them.", "zero_of_the_shifts": "The blank only adds HfO₂ to HfO₂, which should shift nothing, yet its vacuum step lies 0.26 ± 0.05 V from that of the stack with no layer, for an unknown cause. So the zero of these shifts is unsure by about that much, and those from the blank were mostly more negative than the measured ones.", "threshold_shift_of_all_cells_V": {"mean": -0.595, "standard_error": 0.078, "cells": 128, "mean_from_the_stack_with_no_layer": -0.33}, "r2SCAN": {"vacuum_step_hafnia_less_silica_eV": -0.879, "slab_gap_eV": 4.167, "highest_filled_state_shares": {"O": 0.94, "Si": 0.0, "Hf": 0.05, "Ca": 0.0, "Dy": 0.01}, "lowest_empty_state_shares": {"O": 0.42, "Si": 0.0, "Hf": 0.53, "Ca": 0.0, "Dy": 0.04}, "threshold_shift_V": -0.729, "largest_force_left_eV_per_angstrom": 0.109, "dopants": {"Ca": {"effective_coordination_number": 5.3, "oxygen_bond_angstrom": 2.408, "share_of_its_oxygens_on_Si": 0.33, "share_of_its_oxygens_on_Hf": 0.75}, "Dy": {"effective_coordination_number": 5.31, "oxygen_bond_angstrom": 2.254, "share_of_its_oxygens_on_Si": 0.54, "share_of_its_oxygens_on_Hf": 0.5}}, "Si_O_Si_bridges": 42, "oxygens_on_one_Si": 12, "O_O_bonds": 0}, "structure_from_the_learned_potentials": {"cell_angstrom": [10.5, 10.5, 29.0], "elements": "O O O Si O Si O Si O O O Si Si O Si O Si O O Si O O O Si Si O O O Si Si O Si O Si O Si O Si O Si O O Si O Si O O O O Si O O O O O O O O O O Si O Si O Si O O O O O Si O Hf Hf O Hf O O O O O O Hf O Hf Hf O Hf O Hf O O O O O Hf Hf Hf O O Hf O Hf O O O O Hf Hf O O O Hf O O O Hf O O Hf O O O Hf O O O O O O Hf O Hf O O O Hf O O Hf O O Hf O O Ca O Dy O Dy Dy O O O O O O Dy O Ca Dy O Dy", "tags": "1110100110100011111010010000001110010101011001001011010100111100100011102221121221221211112211121112121211212121221211222122212121112122121212211111111111111111111", "positions_angstrom": [[2.426, 5.975, 9.955], [7.764, 1.207, 14.51], [4.547, 0.434, 9.883], [3.048, 6.274, 8.497], [5.65, 5.737, 9.854], [3.704, 4.766, 6.032], [3.866, 1.414, 7.543], [8.957, 1.4, 13.5], [4.929, 0.954, 13.325], [5.513, 8.206, 5.418], [7.881, 5.211, 17.168], [8.765, 9.824, 6.35], [5.03, 0.634, 8.359], [2.208, 0.648, 5.594], [4.968, 9.895, 13.109], [6.415, 9.373, 12.539], [5.63, 7.176, 9.043], [0.39, 8.422, 12.429], [8.5, 1.588, 9.874], [8.962, 6.721, 6.541], [3.952, 5.518, 11.975], [8.94, 5.704, 7.821], [10.147, 10.12, 5.506], [2.446, 5.125, 11.315], [7.987, 1.631, 8.337], [7.657, 6.452, 5.571], [0.04, 3.918, 8.978], [5.44, 9.821, 7.468], [5.764, 9.775, 5.861], [8.961, 4.293, 8.618], [3.921, 9.396, 11.94], [6.905, 8.233, 11.532], [1.095, 1.486, 9.163], [3.611, 1.467, 5.942], [2.461, 5.691, 5.429], [7.873, 5.704, 15.545], [8.666, 0.412, 7.54], [8.772, 2.779, 10.929], [1.766, 6.825, 7.676], [1.02, 10.322, 9.17], [6.324, 6.992, 7.615], [8.323, 4.162, 10.138], [3.305, 10.44, 10.856], [6.371, 1.542, 8.41], [6.106, 6.777, 6.009], [9.519, 0.171, 12.57], [8.414, 3.063, 7.688], [5.112, 5.533, 5.606], [2.342, 9.667, 9.813], [1.471, 6.856, 6.067], [6.333, 8.264, 10.004], [10.293, 9.823, 10.131], [4.819, 0.511, 5.266], [2.434, 1.032, 11.645], [8.879, 8.308, 6.946], [6.073, 4.111, 12.103], [3.632, 4.993, 7.653], [3.628, 3.132, 5.62], [4.58, 8.942, 14.4], [10.405, 2.729, 11.23], [9.843, 9.337, 11.648], [6.237, 6.801, 12.163], [1.202, 9.896, 6.012], [1.726, 8.403, 5.532], [5.549, 5.423, 11.443], [1.096, 9.805, 7.616], [4.09, 7.516, 8.696], [7.354, 10.024, 5.533], [8.172, 2.438, 12.372], [2.213, 3.574, 10.686], [0.904, 2.906, 9.916], [10.402, 6.494, 5.8], [4.136, 9.401, 23.3], [9.393, 9.396, 23.312], [5.283, 0.648, 23.734], [7.813, 9.332, 19.433], [1.557, 3.943, 20.109], [0.357, 2.396, 21.916], [2.005, 4.168, 15.936], [5.608, 5.9, 21.915], [5.279, 4.15, 23.73], [6.962, 7.595, 20.118], [4.132, 5.897, 23.3], [8.139, 2.396, 21.73], [0.55, 0.928, 18.484], [1.474, 0.648, 22.198], [6.501, 9.644, 17.951], [3.16, 2.399, 16.208], [9.574, 10.008, 18.678], [2.705, 6.071, 16.587], [0.36, 9.398, 21.917], [8.134, 5.899, 21.729], [2.01, 2.14, 17.882], [3.384, 8.012, 17.13], [6.842, 2.419, 17.672], [1.469, 7.646, 22.194], [10.483, 8.333, 17.509], [4.47, 5.868, 19.894], [8.671, 7.689, 18.232], [2.843, 0.652, 23.673], [3.142, 2.61, 19.632], [0.036, 7.642, 23.728], [7.865, 5.936, 19.224], [5.278, 7.648, 23.731], [4.16, 0.501, 16.655], [7.069, 4.272, 20.1], [8.097, 0.648, 23.691], [5.909, 4.103, 16.911], [4.133, 2.397, 23.302], [4.338, 3.988, 20.339], [2.882, 5.894, 21.711], [4.615, 5.683, 16.075], [1.47, 4.146, 22.195], [2.888, 9.409, 21.713], [5.796, 5.748, 18.404], [5.614, 9.401, 21.921], [1.01, 5.775, 19.46], [4.063, 0.586, 19.467], [2.839, 4.149, 23.669], [9.391, 2.393, 23.312], [0.354, 5.895, 21.912], [0.775, 6.476, 17.529], [8.094, 7.648, 23.686], [6.724, 4.148, 22.212], [0.036, 4.145, 23.73], [9.401, 5.75, 15.004], [2.886, 2.396, 21.712], [1.565, 0.699, 20.131], [2.84, 7.65, 23.663], [4.253, 7.916, 19.773], [2.922, 9.273, 19.541], [4.404, 2.924, 17.944], [9.388, 5.894, 23.311], [1.558, 9.723, 17.837], [8.093, 4.147, 23.686], [8.143, 9.406, 21.73], [5.506, 0.9, 18.064], [0.04, 0.645, 23.733], [1.392, 7.748, 20.0], [6.728, 0.649, 22.215], [7.02, 0.688, 19.964], [5.613, 2.398, 21.922], [6.723, 7.649, 22.212], [2.933, 5.606, 18.613], [8.499, 8.384, 11.463], [5.64, 7.726, 17.205], [4.852, 3.112, 15.412], [4.832, 6.757, 14.16], [7.072, 4.33, 15.086], [0.541, 6.918, 13.896], [2.71, 9.488, 15.678], [2.226, 1.25, 14.868], [1.412, 5.239, 12.524], [10.183, 2.275, 14.112], [6.88, 6.962, 15.287], [9.655, 5.118, 19.353], [2.588, 6.989, 14.734], [8.174, 2.58, 19.456], [0.395, 8.556, 15.64], [10.145, 3.658, 16.122], [6.239, 2.612, 13.744], [9.783, 2.357, 18.025], [1.586, 2.317, 13.05]]}, "structure_after_r2SCAN": {"cell_angstrom": [10.5, 10.5, 29.0], "elements": "O O O Si O Si O Si O O O Si Si O Si O Si O O Si O O O Si Si O O O Si Si O Si O Si O Si O Si O Si O O Si O Si O O O O Si O O O O O O O O O O Si O Si O Si O O O O O Si O Hf Hf O Hf O O O O O O Hf O Hf Hf O Hf O Hf O O O O O Hf Hf Hf O O Hf O Hf O O O O Hf Hf O O O Hf O O O Hf O O Hf O O O Hf O O O O O O Hf O Hf O O O Hf O O Hf O O Hf O O Ca O Dy O Dy Dy O O O O O O Dy O Ca Dy O Dy", "tags": "1110100110100011111010010000001110010101011001001011010100111100100011102221121221221211112211121112121211212121221211222122212121112122121212211111111111111111111", "positions_angstrom": [[2.471, 5.97, 9.972], [7.739, 1.003, 14.356], [4.578, 0.384, 9.88], [3.048, 6.274, 8.497], [5.598, 5.567, 9.658], [3.704, 4.766, 6.032], [3.866, 1.414, 7.543], [8.991, 1.224, 13.435], [5.06, 0.574, 13.235], [5.513, 8.206, 5.418], [7.922, 4.838, 16.714], [8.765, 9.824, 6.35], [5.03, 0.634, 8.359], [2.208, 0.648, 5.594], [5.011, 9.527, 13.029], [6.419, 8.834, 12.576], [5.61, 7.082, 9.021], [0.525, 8.322, 12.286], [8.531, 1.589, 9.858], [8.962, 6.721, 6.541], [4.094, 5.232, 11.85], [8.94, 5.704, 7.821], [10.147, 10.12, 5.506], [2.565, 4.936, 11.191], [7.987, 1.631, 8.337], [7.657, 6.452, 5.571], [0.04, 3.918, 8.978], [5.44, 9.821, 7.468], [5.764, 9.775, 5.861], [8.961, 4.293, 8.618], [3.931, 9.213, 11.833], [7.036, 7.846, 11.494], [1.04, 1.434, 9.114], [3.611, 1.467, 5.942], [2.461, 5.691, 5.429], [7.831, 5.455, 15.138], [8.666, 0.412, 7.54], [8.842, 2.766, 10.912], [1.766, 6.825, 7.676], [1.008, 10.282, 9.165], [6.324, 6.992, 7.615], [8.377, 4.171, 10.158], [3.342, 10.402, 10.87], [6.371, 1.542, 8.41], [6.106, 6.777, 6.009], [9.505, -0.005, 12.48], [8.414, 3.063, 7.688], [5.112, 5.533, 5.606], [2.327, 9.678, 9.838], [1.471, 6.856, 6.067], [6.405, 8.056, 10.017], [10.259, 9.72, 10.054], [4.819, 0.511, 5.266], [2.565, 1.05, 11.665], [8.879, 8.308, 6.946], [6.068, 3.612, 11.585], [3.632, 4.993, 7.653], [3.628, 3.132, 5.62], [4.562, 8.57, 14.288], [10.483, 2.708, 11.192], [9.893, 9.185, 11.569], [6.474, 6.315, 11.973], [1.202, 9.896, 6.012], [1.726, 8.403, 5.532], [5.651, 5.053, 11.188], [1.096, 9.805, 7.616], [4.09, 7.516, 8.696], [7.354, 10.024, 5.533], [8.293, 2.363, 12.35], [2.328, 3.482, 10.422], [0.931, 2.864, 9.837], [10.402, 6.494, 5.8], [4.138, 9.046, 22.813], [9.395, 9.041, 22.825], [5.284, 0.293, 23.247], [7.863, 8.976, 18.983], [1.563, 3.578, 19.646], [0.358, 2.041, 21.429], [2.058, 3.782, 15.348], [5.61, 5.545, 21.428], [5.281, 3.796, 23.242], [6.961, 7.253, 19.638], [4.134, 5.543, 22.812], [8.14, 2.042, 21.242], [0.552, 0.63, 18.0], [1.476, 0.293, 21.711], [6.559, 9.284, 17.501], [3.234, 1.962, 15.847], [9.628, 9.661, 18.258], [2.652, 5.656, 16.143], [0.361, 9.043, 21.43], [8.136, 5.545, 21.242], [2.006, 1.905, 17.461], [3.178, 7.711, 16.933], [6.874, 2.103, 17.216], [1.47, 7.292, 21.707], [10.627, 7.941, 17.265], [4.446, 5.497, 19.44], [8.819, 7.3, 17.931], [2.844, 0.298, 23.186], [3.165, 2.23, 19.184], [0.038, 7.288, 23.24], [7.864, 5.585, 18.784], [5.28, 7.294, 23.244], [4.198, 0.134, 16.278], [7.042, 3.923, 19.626], [8.099, 0.294, 23.204], [5.908, 3.786, 16.51], [4.135, 2.043, 22.815], [4.34, 3.63, 19.908], [2.883, 5.54, 21.224], [4.582, 5.401, 15.734], [1.472, 3.791, 21.708], [2.889, 9.054, 21.225], [5.816, 5.422, 17.964], [5.616, 9.046, 21.434], [0.959, 5.357, 18.99], [4.094, 0.21, 19.008], [2.841, 3.794, 23.181], [9.392, 2.039, 22.825], [0.356, 5.54, 21.425], [0.7, 5.92, 17.029], [8.095, 7.294, 23.198], [6.726, 3.794, 21.724], [0.037, 3.79, 23.243], [9.334, 5.489, 14.549], [2.888, 2.041, 21.224], [1.569, 0.381, 19.643], [2.841, 7.295, 23.176], [4.273, 7.551, 19.337], [2.955, 8.896, 18.955], [4.456, 2.561, 17.544], [9.39, 5.539, 22.824], [1.572, 9.518, 17.32], [8.094, 3.792, 23.198], [8.144, 9.051, 21.242], [5.591, 0.551, 17.656], [0.042, 0.29, 23.245], [1.302, 7.418, 19.36], [6.73, 0.294, 21.728], [7.034, 0.348, 19.483], [5.615, 2.043, 21.434], [6.725, 7.294, 21.725], [2.911, 5.216, 18.163], [8.614, 8.113, 11.444], [5.487, 7.464, 16.851], [4.828, 2.839, 15.018], [4.909, 6.439, 13.866], [6.905, 4.2, 14.6], [0.51, 6.68, 13.615], [2.589, 9.145, 15.278], [2.197, 0.856, 14.579], [1.526, 4.949, 12.399], [10.208, 2.069, 14.08], [6.869, 6.751, 15.025], [9.622, 4.64, 18.888], [2.583, 6.735, 14.422], [8.198, 2.257, 18.995], [0.406, 8.155, 15.362], [10.161, 3.59, 15.968], [6.235, 2.326, 13.407], [9.782, 2.044, 17.568], [1.583, 2.353, 13.053]]}, "notes_on_the_results": {"known_limit": "Where our DFT code holds a lanthanide's 4f shell in the core, it uses pslibrary's PAW files with an added f projector. That projector was set by agreement with VASP, so a repeat in VASP isn't wholly independent. "}, "run_times": ["melt and quench of 2 cells with the learned potential PET-MAD, 64 runs (163 atoms): 2,611 to 8,496 s each on 4 vCPUs (AMD EPYC, Intel Xeon).", "r²SCAN relaxation in our DFT code, 128 runs (163 atoms): 133 to 1,072 s each on 16 vCPUs (AMD EPYC, Intel Xeon).", "HSE06 single point in our DFT code, 4 runs (163 atoms): 507 to 1,267 s each on 16 vCPUs (AMD EPYC, Intel Xeon)."]}